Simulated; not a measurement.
{"formula": "Sr2RhPt3Sn4", "space_group": "P-4m2", "property": "optical response and colour of a metal", "method": {"name": "r²SCAN", "program": "dft", "known_error": "In our tests on 21 metals, its reflectance near 633 nm missed the measured one by 4 percentage points in the median, but by 19 to 28 in copper, TiN and AuAl₂, and in an earlier test by 38 in VN."}, "notes": ["The spectrum is that of independent particles, without local fields or spin–orbit coupling. The free electrons' damping isn't calculated, but taken as 0.1 eV. The transitions between bands are smeared by 0.1 eV, and their lifetimes, which would smooth peaks and dips, are left out.", "A reflectance is a flat surface's at normal incidence, and the colour is that of its mirror reflection in daylight. They and ε are means over polarisations. The film is free-standing and has that mean ε, and the sunlight is AM1.5G. The sphere is far smaller than the wavelength, and a value for a range is a mean over photon energy.", "The lowest plasmon is taken as the first energy at which ε₁ rises through zero with an ε₂ under 2, or under 5 if that zero is sharp. The strongest peak of energy loss can lie far higher. Over 8 eV ε₁ often grazes zero, so the plasmon can be many eV wide, and another zero could have counted. Its energy hasn't been tested against measurement."], "structure": {"cell": {"a": 4.578, "c": 10.895}, "sites": [["Sr", "2g", 0, 0.5, 0.2458], ["Rh", "1a", 0, 0, 0], ["Pt", "1b", 0.5, 0.5, 0], ["Pt", "2g", 0, 0.5, 0.6316], ["Sn", "1c", 0.5, 0.5, 0.5], ["Sn", "1d", 0, 0, 0.5], ["Sn", "2g", 0, 0.5, 0.8758]], "relaxed_in": "r²SCAN", "starting_structure": "a calculated one from the Alexandria database"}, "values": {"unscreened_plasma_energy_of_free_electrons_eV": 4.25, "least_unscreened_plasma_energy_over_polarisations_eV": 2.57, "polarisation_of_plasmon_and_onset": "across c", "lowest_plasmon_eV": 12.28, "interband_onset_eV": null, "reflectance_percent": {"450 nm": 48, "550 nm": 60, "633 nm": 65, "650 nm": 66}, "permittivity_at_633_nm": {"ε1": -9.5, "ε2": 13}, "interband_ε2": {"0.5 eV": 43, "0.75 eV": 47, "1 eV": 39, "1.25 eV": 29, "1.5 eV": 22, "2 eV": 12, "3 eV": 6.1, "5 eV": 6.6}, "plasmonic_quality_−ε1/ε2_at_633_nm": 0.71, "colour_CIELAB": {"L*": 81, "a*": 1, "b*": 11, "C*": 11}, "sunlight_absorbed_by_an_opaque_piece_percent": 37, "daylight_through_a_10_nm_film_percent": 37, "width_of_hyperbolic_range_eV": 0.0, "absorption_of_a_small_sphere_in_water_um2_per_um3": {"400 to 700 nm": 29, "700 to 1350 nm": 5.1}, "mean_interband_ε2_from_800_to_2500_nm": 37}, "ground_state": {"method": "r²SCAN", "program": "dft", "energy_above_hull_meV_per_atom": 14, "magnetic_order": "none"}, "notes_on_the_results": {"notes": ["The free electrons' plasma energy is 4.25 eV (4.9 across c and 2.6 along c). The plasmon is given for light polarised across c, where the crystal conducts best. That polarisation's ε₁ first rises through zero at 3.87 eV, but with an ε₂ of 5.3 that is too damped to count as a plasmon. The lowest zero that is sharp, or has little loss, is the plasmon at 12.28 eV.", "Up to 8 eV, the mean ε₂ of the transitions between bands has a local peak of 7.3 at 5.3 eV. For light polarised across c, the ε₂ of the transitions between bands is already over 1 at 0.3 eV, the lowest energy that is looked at, so no onset is given. A clear window, in which it stays under 1 just above the plasmon, is looked for only where the plasmon lies under 5 eV.", "At 633 nm, depending on the polarisation, it reflects 63% across c and 69% along c, a contrast of 6 points.", "The absorption of a small sphere of it in water has no strong, clear peak between 0.5 and 5 eV. The sphere's plasmon needs ε₁ near −3.5 and a small ε₂.", "From 5.27 eV to 6.08 eV, ε₁ is negative for one polarisation and positive for another, and that is the widest of several such stretches. But to count as hyperbolic it has to be larger in size than ε₂ in both, and no such range is 0.05 eV wide. Within that stretch it comes nearest at 5.52 eV, where ε is 1.4 + 6.4i across c and −1.8 + 7.9i along c."]}, "run_times": {"this_property": ["r²SCAN single point with independent-particle optics (10 atoms, 256 k-points, 128-point k-mesh for the optics, 173 bands, k·p interpolation between the k-points): 2.5 min on 4 vCPUs (AMD EPYC)."]}}